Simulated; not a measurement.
{"formula": "Fe3Ni6Rh", "space_group": "P2_1/m", "property": "orbital make-up of the electronic states", "method": {"name": "r²SCAN, with Löwdin's projections of the states", "program": "our DFT code", "known_error": "In our tests on 61 crystals, our DFT code and VASP agreed within 0.05 eV on a centre and 1 point on a share nine times in ten, but another choice of orbitals often changes a share by 10 to 60% of itself, and typically moves a centre by 0.1 eV, or by 0.3 for an early metal's d and 0.7 for a metal's p."}, "notes": ["Our DFT code projects the states on free atoms' orbitals, made orthogonal by Löwdin's method, and our own script averages over energy, so counts and shares are approximate.", "A shell's centre is the mean energy of the middle 80% of its filled states, over all its element's atoms, and its marks are the means around their 10% and 90% points. Its count includes its share of the bonds, so a formally empty shell has one too.", "Energies are from the Fermi level, and states are counted down to −12 eV. A shell may have gaps between its marks, so its centre is a mean and needn't be a level. Weight in a distant band can pull a mark far out, and the centre too.", "Densities of states are of both spins, and are converged to about 5%, except beside narrow peaks and in dips. Those at the Fermi level are averaged over about 0.1 eV, so beside a steep edge they take in its tail.", "The rest of the states lies in shells that aren't named, such as most elements' outer s, or in no orbital, as between the atoms. Most metals' empty p shells aren't projected on, so their neighbours' counts and shares take in part of that weight.", "The remaining notes are on the crystal's structure and ground state.", "r²SCAN puts the magnetic metals Cr, Fe and Co too low in energy beside many of their compounds, so one that has been made can seem unstable, most of all where that element is among its competing phases.", "r²SCAN can give a metal moments that are too large, or that the real one lacks, and can choose the wrong order."], "caution": "The crystal's structure or ground state is in some doubt; see the notes after the results.", "values": {"filled_shells": {"Fe 3d": {"electrons_per_atom": 6.6, "centre_eV": -3.33, "lower_mark_eV": -5.2, "upper_mark_eV": -1.0}, "Ni 3d": {"electrons_per_atom": 8.8, "centre_eV": -2.43, "lower_mark_eV": -4.4, "upper_mark_eV": -1.0}, "Rh 4d": {"electrons_per_atom": 8.4, "centre_eV": -3.3, "lower_mark_eV": -5.5, "upper_mark_eV": -0.9}}, "states_at_the_fermi_level_per_eV_per_atom": 0.68, "mean_states_per_eV_per_atom_in_ranges_from_the_fermi_level": {"−1.5 to 0 eV": 1.26, "−0.3 to 0 eV": 0.62, "0 to 0.3 eV": 0.77, "0 to 1.5 eV": 0.87}, "shares_at_the_fermi_level_percent": {"Ni 3d": 47, "Fe 3d": 29, "Rh 4d": 10, "the rest": 15}, "states_at_the_fermi_level_per_eV_per_atom_of_its_element": {"Fe 3d": 0.65, "Ni 3d": 0.53, "Rh 4d": 0.65}}, "structure": {"cell": {"a": 6.703, "b": 4.099, "c": 8.745, "beta": 109.2}, "sites": [["Fe", "2e", 0.0905, 0.25, 0.2284], ["Fe", "2e", 0.2986, 0.25, 0.0305], ["Fe", "2e", 0.6936, 0.25, 0.6332], ["Ni", "2e", 0.1077, 0.25, 0.741], ["Ni", "2e", 0.3085, 0.25, 0.5368], ["Ni", "2e", 0.4929, 0.25, 0.3271], ["Ni", "2e", 0.4993, 0.25, 0.8317], ["Ni", "2e", 0.6916, 0.25, 0.1298], ["Ni", "2e", 0.8952, 0.25, 0.9333], ["Rh", "2e", 0.8932, 0.25, 0.4297]], "relaxed_in": "r²SCAN", "starting_structure": "a calculated one from the Alexandria database"}, "ground_state": {"method": "r²SCAN", "program": "our DFT code", "energy_above_hull_meV_per_atom": 78, "magnetic_order": "ferromagnetic"}, "notes_on_the_results": {"notes": ["Within 1.5 eV of the Fermi level the density of states, per eV and atom and averaged over about 0.1 eV, is highest (3.09) at the lower end of that range. Within 1.5 eV of the Fermi level it is lowest (0.58) at −0.30 eV.", "The remaining notes are on the crystal's structure and ground state.", "The ground state leaves out spin–orbit coupling, which is strong on Rh, and can change or remove the moments, and with them the order and any gap."]}, "run_times": {"this_property": ["Our DFT code, r²SCAN single point with density of states (20 atoms, 270 k-points, 1,408-point k-mesh for the density of states, spin-polarised): 11 min on 16 vCPUs (Intel Xeon)."]}}